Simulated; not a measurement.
{"formula": "PrAu2In", "space_group": "Fm-3m", "property": "surface energy and work function", "of": {"face": "(1 1 1)", "terminations": ["In, with Au at 1.03 Å beneath it as cut", "Au, with Pr at 1.03 Å beneath it as cut"]}, "method": {"name": "r²SCAN on a slab", "program": "our DFT code", "known_error": "In our r²SCAN tests, work functions were 0.2 eV too low on average and up to 0.7 (37 faces of 16 crystals), and five elements' mean surface energies within 21% of measurement; compounds' are untested."}, "notes": ["The surface stress is rough: in our test on one face of a metal, it went from 0.8 to 1.9 N/m with the mesh and the thickness.", "The cut breaks 18.2 Au–In (3.09 Å), 13.6 Au–Au (3.56 Å), 13.6 Pr–In (3.56 Å) and 9.1 Pr–Au (3.09 Å) bonds per nm², for the two new faces together.", "The slab's two sides differ, so its energy and stress are their means, and any pair of numbers is in the order of the terminations.", "The slab is bare and stoichiometric. A learned potential (PET-OMat) chose its cut and starting positions, from which r²SCAN relaxed it, with its middle held. A reconstruction may have been missed, and no other thickness was tried.", "The values leave out spin–orbit coupling.", "The remaining notes are on the crystal's structure and ground state.", "Pr is calculated as trivalent, with its 4f electrons held in the core, so their moment and levels are left out. Its PAW file is pslibrary's, regenerated with an added f projector that was set by agreement with VASP.", "The ground state's values with spin–orbit coupling are our DFT code's without it, plus the changes that VASP finds in r²SCAN, since our DFT code can't add it with our PAW files that hold 4f electrons in the core."], "caution": "Some of these results are doubtful; see the notes after them.", "structure": {"cell": {"a": 7.129}, "sites": [["Pr", "4a", 0, 0, 0], ["Au", "8c", 0.25, 0.25, 0.25], ["In", "4b", 0.5, 0.5, 0.5]], "relaxed_in": "r²SCAN", "starting_structure": "a measured one from the Crystallography Open Database", "slab": {"atoms": 16, "thickness_A": 16.5, "surface_cell": {"a": 5.04, "b": 5.04, "gamma": 120.0}}}, "values": {"mean_surface_energy_J_per_m2": 1.0, "work_function_eV": [4.41, 4.03], "mean_tensile_surface_stress_averaged_over_directions_N_per_m": 1.3, "outer_atoms_move_out_from_slab_middle_A": [{"In": -0.19}, {"Au": -0.37}]}, "ground_state": {"method": "r²SCAN", "program": "our DFT code", "energy_above_hull_meV_per_atom": 0, "magnetic_order_without_4f_moments": "none"}, "notes_on_the_results": {"notes": ["Another cut of this face, which the learned potential puts about as low or lower, wasn't calculated to the end or failed a check."]}, "run_times": {"this_property": ["The learned potential PET-OMat, first guess at the structure, which DFT may not use (4 atoms): 8 s on 4 vCPUs (AMD EPYC).", "The learned potential PET-OMat, screening and relaxations of candidate slabs, 3 runs (at most 112 atoms): from 30 s (1 face) to 2.5 min (8 faces) on 16 vCPUs (AMD EPYC), summing to 3.7 min.", "Our DFT code, r²SCAN relaxation in a fixed cell, 5 runs (cell with vacuum): from 14 s (16 atoms, 64 k-points, 5 steps) to 57 s (32 atoms, 40 k-points, 5 steps) on 16 vCPUs (AMD EPYC), summing to 2.6 min.", "Our DFT code, r²SCAN single point, 5 runs: from 14 s (16 atoms, 121 k-points, cell with vacuum) to 49 s (32 atoms, 77 k-points, cell with vacuum) on 16 vCPUs (AMD EPYC), summing to 2.5 min.", "Our DFT code, r²SCAN single point, 4 runs: from 32 s (4 atoms, 1,936 k-points) to 79 s (4 atoms, 2,288 k-points) on 4 vCPUs (AMD EPYC), summing to 3.7 min.", "Together these used 2.6 vCPU-hours.", "These runs were for 5 cuts of its faces together."]}}